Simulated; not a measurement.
{"formula": "HgZnS2", "space_group": "Pmn2_1", "property": "electronic permittivity and Born charges", "method": {"name": "HSE06 perturbation theory, with the ions held, on the structure from r²SCAN", "program": "dft", "known_error": "In our tests of HSE06 on 19 crystals without moments, the electronic permittivity was typically 2% from the measured one, and at worst 35% too low."}, "notes": ["The indices and the reflectance, at normal incidence, hold well below the gap and above the vibrations, and the polarisability is by Clausius and Mossotti's relation. A single permittivity is a mean over directions, and the single index and the reflectance follow from the mean electronic permittivity. The principal indices are listed lowest first, and the birefringence is their spread.", "Tensors have x along a and y in the plane of a and b, and a Born tensor is that of the atom at its site's listed position, with a row for each direction of the field. An element's sites are numbered in the structure's order.", "The structure's stability wasn't tested in HSE06.", "The values leave out spin–orbit coupling."], "caution": "Some of these results are doubtful; see the notes after them.", "structure": {"cell": {"a": 3.959, "b": 8.032, "c": 5.66}, "sites": [["Hg", "2a", 0, 0.1402, 0], ["Zn", "2a", 0, 0.6165, 0.0062], ["S", "2a", 0, 0.3956, 0.7342], ["S", "2a", 0, 0.8606, 0.7869]], "relaxed_in": "r²SCAN", "starting_structure": "a calculated one from the Alexandria database"}, "values": {"electronic_permittivity": 6.32, "refractive_index": 2.51, "principal_refractive_indices": [2.487, 2.501, 2.551], "birefringence": 0.065, "reflectance_below_the_gap": 0.186, "electronic_polarisability_Å3_per_formula_unit": 13.7, "electronic_permittivity_tensor": [[6.18, 0, 0], [0, 6.51, 0], [0, 0, 6.26]], "born_charges_e": [{"site": "Hg", "mean": 2.57, "tensor": [[2.57, 0, 0], [0, 2.58, -0.17], [0, 0.22, 2.55]]}, {"site": "Zn", "mean": 2.14, "tensor": [[2.08, 0, 0], [0, 2.22, 0.14], [0, -0.29, 2.13]]}, {"site": "S1", "mean": -2.29, "tensor": [[-2.22, 0, 0], [0, -2.33, -0.02], [0, -0.06, -2.33]]}, {"site": "S2", "mean": -2.42, "tensor": [[-2.44, 0, 0], [0, -2.47, 0.06], [0, 0.01, -2.35]]}]}, "ground_state": {"method": "r²SCAN", "program": "dft", "energy_above_hull_meV_per_atom": 31, "magnetic_order": "none"}, "notes_on_the_results": {"notes": ["Those differ slightly, which adds to the error of any difference between the runs, and can by itself fail a check.", "The field's first k-mesh was too coarse, so HSE06's response is from a finer one.", "Where the gap without exact exchange is narrow or closed, as it is here, HSE06's electronic permittivity can be far off.", "The remaining notes are on the crystal's structure and ground state.", "Without spin–orbit coupling, a narrow gap in r²SCAN of a compound of Sb, Te, Hg or Tl can be too wide as well as too narrow."]}, "run_times": {"this_property": ["HSE06 single point (8 atoms, 48 k-points): 18 s on 16 vCPUs (AMD EPYC).", "HSE06 DFPT permittivity and Born charges with their ground state (8 atoms, 48 k-points): 11 min on 16 vCPUs (AMD EPYC).", "r²SCAN DFPT permittivity and Born charges with their ground state (8 atoms, 48 k-points): 2.3 min on 4 vCPUs (AMD EPYC).", "r²SCAN DFPT permittivity and Born charges with their ground state (8 atoms, 120 k-points, 350-point k-mesh for the density and further k-points of its own for the field's response): 74 s on 16 vCPUs (AMD EPYC).", "HSE06 DFPT permittivity and Born charges with their ground state (8 atoms, 216 k-points, further k-points of its own for the field's response): 3.6 min on 32 vCPUs (AMD EPYC).", "Together these used 5.5 vCPU-hours."]}}